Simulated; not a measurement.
{"formula": "Y2Se3", "space_group": "Fddd", "property": "point defect", "of": {"defect": "O on Se's site", "site": ["Se", "16e", 0.368, 0.125, 0.125]}, "method": {"name": "HSE06 supercell at one k-point, with the atoms held where r²SCAN+rVV10 left them after a search in PBEsol, and corrected for its size", "program": "VASP 6.6.1, with our DFT code for the band gap and the permittivities, and pydefect 0.10.1 for the correction"}, "notes": ["Charges from +2 to −2 were calculated, in a supercell of 60 atoms whose images lie 11.5 Å apart. There, at one mean-value k-point, away from Γ, VASP relaxed 18 defect structures with PBEsol, and then, with r²SCAN+rVV10, the best at each charge that the defect held. A relaxation stops, often at its first step in the second functional, once it is predicted to gain under 4 meV more in the first or 8 meV in the second, and that gain is counted. One that runs out of steps may have up to 50 meV left. The size correction (after Kumagai and Oba) uses a static permittivity of 14.3 to 15.1 by axis. Of two sites it is on the one that is lowest at a charge of 0, by 0.26 eV in PBEsol. Its other charges were started only there, and on another site its levels may differ.", "VASP then ran HSE06 on one of the defect's structures and on the perfect cell, with the atoms held. Those are the states that were stable in r²SCAN or might become so, and the hybrid hasn't tested any other charge. The valence-band top is the perfect cell's highest level, moved by r²SCAN's step from its k-point to the true top, and the gap of 2.1 eV is HSE06's by our DFT code.", "An electron that might trap itself beside it wasn't sought. Only the nearest neighbours are listed, so longer bonds may be left out.", "The remaining notes are on the crystal's structure and ground state.", "The gap in r²SCAN+rVV10 is typically 20 to 30% too narrow, by our tests."], "structure": {"origin_choice": 2, "cell": {"a": 8.176, "b": 11.46, "c": 24.404}, "sites": [["Y", "16g", 0.125, 0.125, 0.0409], ["Y", "16g", 0.125, 0.125, 0.3779], ["Se", "16e", 0.368, 0.125, 0.125], ["Se", "32h", 0.1178, 0.3729, 0.2063]], "relaxed_in": "r²SCAN+rVV10", "starting_structure": "a calculated one from the Materials Project"}, "values": {"host_band_gap_eV": 2.07, "stable_charges": [0], "transition_levels": []}, "ground_state": {"method": "r²SCAN+rVV10", "program": "our DFT code", "energy_above_hull_meV_per_atom": 0, "magnetic_order": "none"}, "notes_on_the_results": {"notes": ["The defect is neutral at every Fermi level, with no level found in the gap. No positive state was found to be stable in the gap. No negative state was found to be stable in the gap.", "Counting from the valence-band top, the study from r²SCAN+rVV10's energies, in the same gap, has no level in the gap.", "At a charge of 0, it has 3 Y at 2.20 Å, where Se had 4 Y at 2.86 Å (of which 1 Y is now 3.79 Å away), and lies 0.9 Å off the site."], "on_the_method": {"known_error": "This sort of defect wasn't checked systematically, but donors' levels deeper than 0.1 eV were 0.3 eV from measured ones on average, and anion vacancies' 0.5 eV."}}, "run_times": {"this_property": ["Our DFT code, r²SCAN single point (20 atoms, 25 k-points): 19 s on 4 vCPUs (AMD EPYC).", "Our DFT code, r²SCAN single point (20 atoms, 96 k-points): 13 s on 16 vCPUs (AMD EPYC).", "Our DFT code, r²SCAN single point with band energies (20 atoms, 25 k-points, bands at 33 k-points): 14 s on 16 vCPUs (AMD EPYC).", "Our DFT code, r²SCAN single point with band energies (20 atoms, 25 k-points, bands at 8 k-points): 22 s on 4 vCPUs (AMD EPYC).", "Our DFT code, HSE06 single point with band energies (20 atoms, 25 k-points, bands at 1 k-point): 2.8 min on 32 vCPUs (AMD EPYC).", "Our DFT code, r²SCAN single point with band energies (20 atoms, 32 k-points, bands at 4 k-points): 20 s on 4 vCPUs (AMD EPYC).", "Our DFT code, r²SCAN DFPT Γ-point phonons, permittivity and Born charges with their ground state (20 atoms, 32 k-points, further k-points of its own for the field's response): 2.4 min on 16 vCPUs (AMD EPYC).", "pydefect, finite-size charge corrections, 14 runs: 2 to 3 s each on 4 vCPUs (AMD EPYC), summing to 34 s.", "Its runs, timed or not, include those on the perfect crystal, and the semilocal search for the defect's structures."]}}